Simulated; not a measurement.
{"formula": "SrV4O10", "space_group": "Cm", "property": "a calculation that gave no result", "of": {"calculation": "magnetocrystalline anisotropy", "settings": {"functional": "r2SCAN", "self-consistent": false}}, "method": {"name": "magnetocrystalline anisotropy, for the crystal as relaxed in r²SCAN+U (U = 1 eV on V)", "program": "dft"}, "notes": ["The remaining notes are on the crystal's structure and ground state.", "r²SCAN+U can choose the wrong magnetic order, or give one to a crystal that really has none.", "A U can give moments to a compound with one d electron that really has none, as it does the metal SrVO₃, and VO₂, whose ions really pair."], "caution": "The crystal's structure or ground state is in some doubt; see the notes after the results.", "structure": {"cell": {"a": 11.649, "b": 3.704, "c": 8.92, "beta": 91.67}, "sites": [["Sr", "2a", 0, 0, 0], ["V", "2a", 0.1714, 0, 0.3622], ["V", "2a", 0.3431, 0, 0.6866], ["V", "2a", 0.469, 0, 0.3654], ["V", "2a", 0.6398, 0, 0.6846], ["O", "2a", 0.0046, 0, 0.393], ["O", "2a", 0.1725, 0, 0.6438], ["O", "2a", 0.174, 0, 0.182], ["O", "2a", 0.3207, 0, 0.4213], ["O", "2a", 0.3701, 0, 0.8678], ["O", "2a", 0.46, 0, 0.1795], ["O", "2a", 0.4824, 0, 0.6198], ["O", "2a", 0.6148, 0, 0.8653], ["O", "2a", 0.6404, 0, 0.4143], ["O", "2a", 0.8072, 0, 0.6662]], "relaxed_in": "r²SCAN+U (U = 1 eV on V)", "starting_structure": "a calculated one from the Materials Project"}, "ground_state": {"method": "r²SCAN+U", "program": "dft", "energy_above_hull_meV_per_atom": 19, "magnetic_order": "ferromagnetic", "kind_of_order_is_decided_in_this_method": false}, "notes_on_the_results": {"notes": ["The anisotropy is not settled, since second variation couldn't be solved, and self-consistent runs alone aren't made for an order of so low a symmetry. The finest k-mesh has 96 points, with a smearing of 0.05 eV.", "The remaining notes are on the crystal's structure and ground state.", "The crystal lies 19 meV per atom above another structure of this formula, one from the Materials Project in space group P-1.", "The magnetic order is undecided, since the lowest states are too close to rank with confidence."]}, "run_times": {"this_calculation": ["r²SCAN single point with force-theorem magnetic anisotropy, stopped by an error (15 atoms, 96 k-points, spin-polarised): 47 s on 16 vCPUs (AMD EPYC).", "r²SCAN single point (15 atoms, 96 k-points, spin-polarised): 56 s on 4 vCPUs (AMD EPYC).", "pymatgen, Ewald sums of magnetic dipoles: 1 s on 4 vCPUs (Intel Xeon).", "Together these used 16 vCPU-minutes."]}}